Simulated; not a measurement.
{"formula": "LuFe2O4", "space_group": "P2/c", "property": "relaxed structure and ground state", "method": {"name": "B3LYP", "program": "dft", "in_general": "The crystal is relaxed with density functional theory in a plane-wave PAW code, using B3LYP, a hybrid functional that was fitted to molecules, with a fifth of exact exchange, with spin. DFT starts from a learned potential's guess (PET-MAD or PET-OMat) where that lies near the starting structure, and from the starting structure too where the guess goes far. A few collinear magnetic orders are tried wherever a moment survives, and the relaxation keeps the starting symmetry unless such an order lowers it. All this is at 0 K, for perfectly ordered crystals, without zero-point energy, spin–orbit coupling, a Hubbard U or long-range dispersion forces. Here r²SCAN relaxes each crystal first and searches its magnetic orders. B3LYP then relaxes it again on a coarser k-mesh, and its energy is corrected to the usual mesh by the change that r²SCAN shows between the two. In HSE06, where we tested it, that leaves an error of about 2 meV per atom in an insulator, and up to 20 in a metal. Where both functionals give a crystal no moments and a gap of over 0.15 eV, and r²SCAN shows that the coarser mesh displaces its structure, that is corrected in the same way."}, "structure": {"cell": {"a": 8.667, "b": 3.496, "c": 5.916, "beta": 103.54}, "sites": [["Lu", "2e", 0, 0.2504, 0.25], ["Fe", "4g", 0.3618, 0.2483, 0.052], ["O", "4g", 0.1253, 0.2493, 0.9579], ["O", "4g", 0.3838, 0.2546, 0.3968]], "relaxed_in": "B3LYP", "starting_structure": "a calculated one from the Materials Project", "before_relaxation": {"space_group": "R-3m", "cell": {"a": 3.471, "c": 25.368}, "sites": [["Lu", "3a", 0, 0, 0], ["Fe", "6c", 0, 0, 0.2143], ["O", "6c", 0, 0, 0.1284], ["O", "6c", 0, 0, 0.293]]}}, "values": {"volume_Å3_per_atom": 12.45, "density_g_per_cm3": 6.68, "formation_energy_eV_per_atom": -2.482, "band_gap_eV": 1.6, "least_direct_gap_eV": 1.62, "magnetic_order": "antiferromagnetic", "net_spin_moment_μB_per_formula_unit": 0.0, "largest_atomic_spin_moment_μB": 3.65}, "notes_on_the_results": {"notes": ["Relaxed LuFe₂O₄: space group P2/c, which is within 0.1 Å of space group C2/m, 14 atoms in the primitive cell, 12.45 Å³ per atom, 6.68 g/cm³", "The crystal began in space group R-3m with 7 atoms in the primitive cell, and lost some of that symmetry.", "Neighbours: Lu has 6 O (2 at 2.25 and 4 at 2.26 Å) [LuO₆ octahedron, angles 79 to 101°]. Fe has 5 O at 1.99 to 2.15 Å [FeO₅ trigonal bipyramid]. O1 has 1 Fe at 1.99 Å and 3 Lu (1 at 2.25 and 2 at 2.26 Å). O2 has 4 Fe (2 at 2.00, 1 at 2.01 and 1 at 2.15 Å). The shortest Fe–Fe distance is 2.93 Å, Lu–Lu 3.43 Å and Lu–Fe 3.59 Å.", "Formation energy: −2.482 eV per atom, from hcp Lu (space group P6_3/mmc, ferromagnetic in the lowest state that our search found in B3LYP, unlike the real metal), ferromagnetic bcc Fe (space group Im-3m) and O₂ molecules.", "Magnetism: undecided, since the states that were compared may fill their orbitals differently. The results here are for the one that ends lowest, which is antiferromagnetic, with no net moment. That doubt is from r²SCAN's search. Spins are parallel out to 2.93 Å, and opposed in half of the Fe–Fe pairs at 3.14 Å and in half at 3.44 Å. The moments within atomic spheres, whose radii are about 0.4 of each atom's shortest bond and so grow with it, are Fe ±3.65, O2 ±0.14, O1 ±0.09 μB. r²SCAN searched the magnetic orders from 11 collinear starts, and its best with opposed spins was then relaxed in B3LYP, as were parallel spins. In B3LYP it lies 79 meV per Fe below them, give or take 70 on these k-meshes. Only one of the two has a gap, so they may differ in the state of their orbitals and not just in the coupling of their spins. So that difference isn't given as the energy between orders.", "r²SCAN had relaxed the crystal to 12.04 Å³ per atom.", "Band gap (B3LYP): 1.60 eV, indirect. The least direct gap is 1.62 eV. That is in the zone of the magnetic cell, which is twice as large as the crystal's primitive cell and folds its bands. On this structure r²SCAN's gap is 0.47 eV, and its least direct gap is 0.50 eV."]}, "run_times": {"this_calculation": ["r²SCAN single point, 10 runs: from 5 s (7 atoms, 121 k-points, spin-polarised) to 26 s (7 atoms, 1,058 k-points, spin-polarised) on 4 vCPUs, summing to 2.0 min.", "r²SCAN single point, 13 runs (spin-polarised): from 4 s (14 atoms, 196 k-points, light settings) to 60 s (28 atoms, 392 k-points) on 16 vCPUs, summing to 3.1 min.", "r²SCAN relaxation, 4 runs (spin-polarised): from 14 s (7 atoms, 578 k-points, 6 steps) to 21 s (14 atoms, 240 k-points, 6 steps) on 16 vCPUs, summing to 72 s.", "r²SCAN single point, 2 runs (spin-polarised, light settings): 38 s (7 atoms, 338 k-points) and 50 s (14 atoms, 169 k-points) on 4 vCPUs.", "B3LYP single point (28 atoms, 32 k-points, spin-polarised): 85 s on 32 vCPUs (Intel Xeon).", "B3LYP single point (28 atoms, 30 k-points, spin-polarised): 42 s on 16 vCPUs (AMD EPYC).", "PBEsol+U single point, 4 runs (spin-polarised): from 5 s to 9 s (both of those: 7 atoms, 49 k-points) on 4 vCPUs, summing to 31 s.", "B3LYP single point (28 atoms, 32 k-points, spin-polarised): 9.2 min on 32 vCPUs (Intel Xeon).", "B3LYP single point, 2 runs (7 atoms, 128 k-points, spin-polarised): 52 s to 1.9 min each on 16 vCPUs (AMD EPYC).", "PBEsol+U single point (7 atoms, 49 k-points, spin-polarised): 4 s on 4 vCPUs (AMD EPYC).", "PBEsol+U search for the lowest filling of the orbitals (7 atoms, 49 k-points, spin-polarised, light settings): 47 s on 4 vCPUs (Intel Xeon).", "B3LYP relaxation (28 atoms, 32 k-points, spin-polarised, 7 steps): 4.5 min on 32 vCPUs (Intel Xeon).", "B3LYP relaxation (7 atoms, 128 k-points, spin-polarised, 7 steps): 8.0 min on 16 vCPUs (AMD EPYC).", "r²SCAN single point with band energies, 2 runs (28 atoms, 120 k-points, spin-polarised): 19 s (bands at 42 k-points) and 38 s (bands at 115 k-points) on 16 vCPUs (AMD EPYC).", "B3LYP single point with band energies (28 atoms, 30 k-points, bands at 3 k-points, spin-polarised): 84 s on 16 vCPUs (AMD EPYC).", "Together these used 13 vCPU-hours."]}}